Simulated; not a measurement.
{"step": "Ir(acac)3* + O* → Ir(CH3C(O)CC(CH3)O)(acac)2* + OH*", "abbreviations": {"acac": "acetylacetonate, C5H7O2"}, "face": "Ir(211)", "about": "Part of a network of reactions for the thermal atomic layer deposition of Ir on itself. The slab was cut from the crystal at rev-vdW-DF2's lattice (a = 3.859 Å), and is 8.5 Å thick, with its lowest 50% of atoms held. It has (111) terraces three atoms wide, between (100) steps. In rev-vdW-DF2's tests of this slab with Cl, CO and an adatom, a finer k-mesh than the energies' moved an energy of adsorption by up to 0.008 eV (0.4%), a wider cell (where the site was the same) by 0.009 eV (0.5%), and more held layers by 0.02 eV (1.2%), where the percentages are of those energies' mean size.", "method": "Plane-wave PAW DFT in our DFT code. rev-vdW-DF2 made the structures and vibrations, from starts that learned potentials proposed, and r²SCAN+rVV10, optB88-vdW and RPBE are single points on those structures. optB88-vdW is close kin to rev-vdW-DF2, so their agreement shows little, and RPBE has no dispersion, so it binds large fragments too weakly. A star marks what is adsorbed. Each fragment is alone in its cell on a clean face, where a film that grows is crowded and rough. Energies are electronic, with no zero-point energy unless they say so. The slab is Ir120, with its lowest 60 atoms held, in a cell of 1.82 nm² by 30 Å, with a dipole correction. Its k-mesh is 2×2 shifted for structures and 2×2 shifted for energies, which are extrapolated from a Gaussian smearing of 0.2 eV. Each energy had a search for lower electronic states. rev-vdW-DF2's also tested for a magnet, and the other methods have spin only where it found one. Wavenumbers are with the slab held still, so by the reduced mass the stretch of a bond to one of its atoms is too low, by up to about half where that atom is much the lighter. Reactants and products are each at their lowest found, and apart, from runs that aren't among those timed here. For a metal complex that any cycle doses, a whole silane, H2, O2, O3 and N2O, that is only among the forms in which it lands from the gas. Atoms count as bonded within 1.22 times the sum of their covalent radii plus 0.1 Å, and hollows of different stacking aren't told apart.", "search": "The learned potential PET-MAD began 18 scans and 40 guesses with the bonds half made, and refined the lowest, which it also tried at 24 other places. Another learned potential climbed from 32 copies of the lowest tops. DFT tried 2 of the lowest paths, and a lower one may exist. Moves between sites and conformers are taken to be faster than the step. One calculator jumped between all these structures, which is the likely cause of any warning on its trajectory's energy.", "known_errors": ["Against 15 barriers of small molecules on Ru, Rh, Ir and NiAl, derived from measurements (three are those of functionals that match molecular beams, one of them RPBE), the mean absolute error was 0.41 eV (46% of the mean size) in rev-vdW-DF2, 0.50 (55%) in r²SCAN+rVV10, 0.35 (39%) in optB88-vdW and 0.16 (18%) in RPBE. On average rev-vdW-DF2 put the 7 from the gas 0.56 eV (77%) too low, the 5 splittings on the surface 0.29 eV (31%) too low and the 3 recombinations 0.28 eV (22%) too high. In rev-vdW-DF2, 29 differences between them of over 0.2 eV (0.87 on average) were 58% off, and 86% had the right sign. So rev-vdW-DF2 missed our pass mark (0.2 eV and 25%, with differences under 50% off and 85% right in sign). RPBE met it. Trends between faces are barely tested. No measured case had a halogen, a precursor or a large ligand, or was on Mo or a silicide.", "In all 26 whole reactions that were checked against tabulated enthalpies (of metal halides, carbonyls and RuO₄), all four methods put the way from the gaseous precursor to the film too far uphill, by a mean 1.6 to 1.9 eV a molecule (47% to 57% of the mean size). Their spread doesn't show this error, and how it's shared among the steps is unknown.", "A random 162 steps were searched again on PET-MAD alone, about three times as hard and from another seed. In rev-vdW-DF2 its top was over 0.1 eV lower (about 14% of a typical barrier) in 24, and that much higher in 11. Only 10 of the lower ones were converged saddles that lead to the products, and those were at most 0.5 eV lower.", "As a test of the program alone, VASP made r²SCAN+rVV10 single points on the same structures for 1099 steps of smaller fragments without spin. Its barriers differed from our DFT code's by a mean 0.004 eV (0.6% of their mean size), and by at most 0.03."], "outcome": "The top is a saddle that was converged on DFT's forces, with a negative curvature along its mode. DFT relaxations from its two sides gave the structures before and after it. Those could stop at 0.05 eV/Å, so either may be a shelf and no true minimum.", "top_above_the_reactants_eV": {"rev-vdW-DF2": 1.22, "r²SCAN+rVV10": 1.34, "optB88-vdW": 1.24, "RPBE": 1.21, "range": "0.13 eV, 10% of their mean size (0.12 eV without RPBE)"}, "reaction_energy_eV": {"rev-vdW-DF2": -1.33, "r²SCAN+rVV10": -1.57, "optB88-vdW": -1.21, "RPBE": -0.13, "range": "1.44 eV, 136% of their mean size (0.36 eV without RPBE)", "signs": "agree"}, "rates": {"about": "By transition-state theory, at kT/h over the highest in free energy of the top and the two sides, with no tunnelling, diffusion or count of equivalent paths. Where two fragments meet, a constant is per site, and is to be multiplied by both coverages. The adsorbate's atoms vibrate harmonically on a rigid slab, with imaginary modes and those under 50 cm⁻¹ raised to that, which understates the entropy of what is loosely bound.", "°C": [200, 300, 400], "forward": {"rev-vdW-DF2_zero_point_change_to_the_top_eV": -0.15, "rev-vdW-DF2_prefactor_over_the_top_at_300_°C_per_s": "9.5e+12", "log10_rate_constant_per_s": {"rev-vdW-DF2": [1.6, 3.6, 5.0], "r²SCAN+rVV10": [0.3, 2.5, 4.1], "optB88-vdW": [1.3, 3.4, 4.9], "RPBE": [1.7, 3.7, 5.1], "range": [1.4, 1.2, 1.0], "range_without_RPBE": [1.3, 1.1, 0.9]}}, "backward": {"rev-vdW-DF2_zero_point_change_to_the_top_eV": -0.06, "rev-vdW-DF2_prefactor_over_the_top_at_300_°C_per_s": "3.3e+13", "log10_rate_constant_per_s": {"rev-vdW-DF2": [-12.9, -8.3, -5.1], "r²SCAN+rVV10": [-16.8, -11.5, -7.8], "optB88-vdW": [-11.9, -7.5, -4.3], "RPBE": [-0.1, 2.3, 4.0], "range": [16.7, 13.8, 11.8], "range_without_RPBE": [4.9, 4.0, 3.5]}}}, "in_rev-vdW-DF2": {"apart": {"Ir(acac)3*": "C to 1 Ir (×3); O to 1 Ir", "O*": "O to 2 Ir", "Ir(CH3C(O)CC(CH3)O)(acac)2*": "Ir to 1 Ir; C to 1 Ir (×4); O to 1 Ir (×2); C to 2 Ir", "OH*": "O to 2 Ir"}, "along_the_path": {"before": {"eV_against_the_top_on_the_structures_mesh": -0.6, "parting_C22–H23_Å": 1.1, "forming_H23–O44_Å": 2.07, "bonded": "C to 1 Ir (×3); O to 1 Ir (×2)"}, "top": {"eV_against_the_top_on_the_structures_mesh": 0.0, "parting_C22–H23_Å": 1.44, "forming_H23–O44_Å": 1.17, "bonded": "C to 1 Ir (×3); O to 1 Ir (×2)"}, "after": {"eV_against_the_top_on_the_structures_mesh": -0.14, "parting_C22–H23_Å": 2.02, "forming_H23–O44_Å": 0.99, "bonded": "C to 1 Ir (×3); O to 1 Ir (×2)"}}, "at_the_top": {"bonds_to_the_slab_Å": {"C8–Ir(s)": [2.25], "C20–Ir(s)": [2.16], "O21–Ir(s)": [2.07], "C22–Ir(s)": [2.09], "O44–Ir(s)": [1.86]}, "own_bonds_Å": {"C2–C6": 1.5, "Ir1–O7": 2.02, "C6–O7": 1.27, "C6–C8": 1.45, "C8–C10": 1.45, "C10–C11": 1.5, "Ir1–O15": 2.02, "C10–O15": 1.27, "C16–C20": 1.5, "Ir1–O21": 2.04, "C20–O21": 1.42, "C20–C22": 1.43, "C22–C24": 1.42, "C24–C25": 1.5, "Ir1–O29": 2.03, "C24–O29": 1.29, "C30–C34": 1.5, "Ir1–O35": 2.01, "C34–O35": 1.29, "C34–C36": 1.4, "C36–C38": 1.4, "C38–C39": 1.5, "Ir1–O43": 2.01, "C38–O43": 1.29, "H23–O44": 1.17}, "bader_charge_e": -0.56, "bader_charges_e": {"Ir1": 1.58, "C2": 0.01, "C6": 0.78, "O7": -1.06, "C8": -0.14, "C10": 0.78, "C11": 0.01, "O15": -1.05, "C16": 0.03, "C20": 0.37, "O21": -0.96, "C22": -0.27, "C24": 0.75, "C25": 0.01, "O29": -1.04, "C30": 0.02, "C34": 0.73, "O35": -1.06, "C36": -0.05, "C38": 0.73, "C39": 0.03, "O43": -1.05, "O44": -0.85}, "work_function_eV": {"clean": 5.53, "with_it": 4.14}, "d_band_centre_of_the_bonded_atoms_when_clean_eV": -1.91, "largest_move_of_a_slab_atom_Å": 0.12, "wavenumbers_cm-1": "1127i 13i 28 36 50 54 63 65 76 86 92 105 114 115 121 137 146 170 189 190 196 198 207 220 226 232 238 246 251 261 263 273 298 306 316 330 366 380 413 421 438 449 466 476 494 514 537 538 605 616 630 635 648 651 671 684 693 697 776 808 816 907 909 918 928 946 973 978 990 995 999 1003 1005 1005 1013 1016 1019 1021 1068 1130 1158 1194 1208 1217 1246 1266 1337 1338 1339 1342 1350 1352 1372 1380 1391 1395 1397 1401 1404 1409 1414 1421 1422 1424 1425 1427 1444 1454 1471 1498 1521 1530 2914 2914 2924 2927 2950 2954 2959 2974 2989 2993 2995 3011 3014 3025 3027 3031 3039 3056 3057 3115", "structure_Å": "Ir1 0.00 0.00 3.65; C2 -2.08 -3.47 2.44; H3 -1.83 -4.37 1.86; H4 -2.28 -3.78 3.48; H5 -2.99 -3.01 2.04; C6 -0.96 -2.49 2.49; O7 -1.29 -1.29 2.79; C8 0.41 -2.95 2.29; H9 0.49 -4.05 2.29; C10 1.59 -2.32 2.85; C11 2.92 -3.01 2.74; H12 2.82 -4.02 2.32; H13 3.58 -2.43 2.08; H14 3.39 -3.05 3.74; O15 1.59 -1.23 3.50; C16 1.89 2.95 2.15; H17 1.82 4.02 1.92; H18 2.70 2.51 1.54; H19 2.16 2.81 3.21; C20 0.59 2.26 1.88; O21 0.69 0.84 1.92; C22 -0.69 2.83 2.15; H23 -0.72 4.27 2.21; C24 -1.75 2.24 2.90; C25 -3.14 2.79 2.84; H26 -3.60 2.78 3.84; H27 -3.75 2.14 2.18; H28 -3.15 3.81 2.41; O29 -1.59 1.26 3.72; C30 2.23 2.38 6.41; H31 2.29 2.38 7.50; H32 3.23 2.20 5.99; H33 1.91 3.37 6.06; C34 1.28 1.33 5.90; O35 1.19 1.29 4.62; C36 0.60 0.50 6.80; H37 0.79 0.67 7.86; C38 -0.30 -0.53 6.49; C39 -0.94 -1.33 7.60; H40 -2.04 -1.26 7.51; H41 -0.68 -2.39 7.49; H42 -0.64 -0.98 8.59; O43 -0.66 -0.90 5.31; O44 -0.76 5.41 1.95; Ir(s) 0.59 -2.53 0.08; Ir(s) -0.47 2.81 0.07; Ir(s) 0.09 0.18 0.05; Ir(s) -1.05 5.54 0.11"}}, "notes": ["Ir(acac)3* is taken as it lands from the gas, with no full bond from its Ir to the slab. A form with one may be much lower, and may be the one in which it lands on another face.", "Whatever has over nine atoms other than H is in a wider cell than the rest. Each energy is taken against its own cell's clean slab."], "run_times": ["a search for a fragment's poses with the learned potential PET-MAD (163 atoms): 3,095 s on 16 vCPUs (AMD EPYC).", "a search for a step's saddles with the learned potential PET-MAD (164 atoms): 1,999 s on 16 vCPUs (Intel Xeon).", "rev-vdW-DF2 search for a saddle and its ends in our DFT code, with the learned potential PET-MAD choosing the steps (164 atoms): 4,274 s on 16 vCPUs (AMD EPYC).", "rev-vdW-DF2 relaxation of a slab in our DFT code (120 atoms): 117 s on 16 vCPUs (AMD EPYC).", "rev-vdW-DF2 single point on a slab in our DFT code, with a search for lower electronic states, 3 runs (120 to 164 atoms): 68 to 1,145 s each on 16 vCPUs (AMD EPYC, Intel Xeon).", "r²SCAN+rVV10 single point on a slab in our DFT code, with a search for lower electronic states, 2 runs (120 to 164 atoms): 256 to 350 s each on 16 vCPUs (AMD EPYC).", "optB88-vdW single point on a slab in our DFT code, with a search for lower electronic states, 2 runs (120 to 164 atoms): 85 to 263 s each on 16 vCPUs (AMD EPYC, Intel Xeon).", "RPBE single point on a slab in our DFT code, with a search for lower electronic states, 2 runs (120 to 164 atoms): 68 to 172 s each on 16 vCPUs (AMD EPYC, Intel Xeon).", "searches for saddles and their ends with a learned potential, and not DFT (164 atoms): 23 s on one shared H100.", "rev-vdW-DF2 force constants of an adsorbate by finite differences in our DFT code, 8 runs (164 atoms): 2,010 to 6,663 s each on 16 vCPUs (AMD EPYC, Intel Xeon)."]}